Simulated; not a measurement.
{"formula": "K2PbIn2O6", "space_group": "C2/m", "property": "relaxed structure and formation energy", "method": {"name": "r²SCAN", "program": "dft", "known_error": "On oxides and halides in our tests, it missed measured formation enthalpies by 0.07 eV per atom and volumes by 1% on average. Its competing phases and elements may have used any of our builds. Put on one zero, their energies agreed within 0.13 meV per atom in nine of ten, but about one magnetic run in fifty ended in another state."}, "notes": ["A learned potential took the relaxation's first steps, and DFT finished it. No distortion of lower symmetry was looked for, except any that an order of spins or orbitals brings, so the crystal may be unstable against one.", "The values with spin–orbit coupling rest on a further run, with no atom moved. All the others leave it out. In our tests on four compounds of Pb, formation energies lay 0.12 eV per atom below measured enthalpies on average without the coupling, and 0.03 below with it.", "The hull is built from a list of measured and predicted phases of these elements, in the same method. Most of those were relaxed by a learned potential and then loosely by DFT, which in a few left the potential's cell as it was.", "Without spin–orbit coupling, which lowers free atoms of Tl, Pb, Bi and Po, the cohesive energy is too high.", "A label such as O1 counts that element's sites, in the structure's order.", "The formation energy is relative to bcc K, fcc Pb, tetragonal In and O₂ molecules.", "Our list of phases has no other structure of this formula, so none was compared.", "The gap of an oxide of Zn, Cd, In or tetravalent Sn in r²SCAN is often half the real one."], "values": {"formation_energy_eV_per_atom": -1.625, "energy_above_hull_meV_per_atom": 0, "cohesive_energy_eV_per_atom": 4.02, "band_gap_eV": 2.2, "gap_is_direct": false, "least_direct_gap_eV": 2.29, "density_g_per_cm3": 5.74, "volume_Å3_per_atom": 16.07, "magnetic_order": "none", "formation_energy_with_spin_orbit_eV_per_atom": -1.602, "band_gap_with_spin_orbit_eV": 2.22, "least_direct_gap_with_spin_orbit_eV": 2.29, "dimensions_of_bonding": 3, "is_polar": false, "nearest_neighbours_Å": {"Pb–O": 2.19, "In–O": 2.2, "K–O": 2.74}, "neighbours": {"K": "6 O (2 at 2.74 and 4 at 2.77 Å)", "Pb": "6 O (2 at 2.19 and 4 at 2.22 Å) [PbO₆ octahedron, angles 83 to 97°]", "In": "6 O (4 at 2.20 and 2 at 2.22 Å) [InO₆ octahedron, angles 83 to 98°]", "O1": "1 Pb at 2.19 Å, 2 In at 2.20 Å and 2 K at 2.77 Å", "O2": "2 In at 2.20 and 2.22 Å, 1 Pb at 2.22 Å and 2 K at 2.74 and 2.77 Å"}, "shortest_distances_of_other_pairs_Å": {"In–In": 3.26, "K–K": 3.27, "Pb–In": 3.29, "K–In": 3.66, "K–Pb": 3.68}, "lowest_mixture_of_other_formulas": [{"formula": "KInO2", "space_group": "R-3m", "share_of_atoms": 0.485, "formation_energy_eV_per_atom": -1.816, "structure_is_from": "the Materials Project"}, {"formula": "K2Pb3O7", "space_group": "Pnma", "share_of_atoms": 0.364, "formation_energy_eV_per_atom": -1.245, "structure_is_by_analogy": true}, {"formula": "In2O3", "space_group": "Ia-3", "share_of_atoms": 0.151, "formation_energy_eV_per_atom": -1.851, "structure_is_from": "the Materials Project"}], "energy_above_that_mixture_meV_per_atom": -11}, "structure": {"cell": {"a": 5.709, "b": 9.872, "c": 6.564, "beta": 107.15}, "sites": [["K", "4g", 0, 0.169, 0], ["Pb", "2c", 0, 0, 0.5], ["In", "4h", 0, 0.3347, 0.5], ["O", "4i", 0.2693, 0, 0.3219], ["O", "8j", 0.225, 0.1687, 0.6788]], "relaxed_in": "r²SCAN", "before_relaxation": {"source": "a calculated one from the Alexandria database", "space_group": "C2/m", "cell": {"a": 5.792, "b": 9.999, "c": 6.664, "beta": 107.22}, "sites": [["K", "4g", 0, 0.169, 0], ["Pb", "2c", 0, 0, 0.5], ["In", "4h", 0, 0.3346, 0.5], ["O", "4i", 0.2693, 0, 0.3216], ["O", "8j", 0.225, 0.169, 0.6797]]}}, "notes_on_the_results": {"notes": ["Through its 6 O, Pb shares edges with 6 In. Through its 6 O, In shares edges with 3 Pb and 3 In. That count leaves out K.", "The relaxed crystal is itself among the listed phases, one from Alexandria.", "No moments survive from a start with parallel spins.", "The band gap is indirect, from the zone-boundary point k = (0, 1, 0) to Γ. The least direct gap lies at Γ. Here k is in the reciprocal axes of the conventional cell."]}, "run_times": {"relaxation_and_ground_state": ["The learned potential PET-MAD, first guess at the structure, which DFT may not use (11 atoms): 12 s on 4 vCPUs (AMD EPYC).", "r²SCAN single point, 3 runs (11 atoms): from 8 s (32 k-points) to 16 s (245 k-points) on 4 vCPUs (Intel Xeon), summing to 37 s.", "r²SCAN relaxation (11 atoms, 60 k-points, 4 steps): 16 s on 4 vCPUs (Intel Xeon Platinum 8375C).", "r²SCAN single point with band energies, 2 runs (11 atoms, 60 k-points): 6 s (bands at 10 k-points) and 17 s (bands at 136 k-points) on 4 vCPUs.", "r²SCAN+SOC single point with band energies (11 atoms, 32 k-points, bands at 12 k-points): 11 s on 4 vCPUs (AMD EPYC 9R45).", "Together these used 6.6 vCPU-minutes."]}}